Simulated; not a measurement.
{"material": "amorphous SiO₂/largely crystalline HfO₂ with an oxide layer of 75% Sr and 25% Ba", "family": "dipole layers between amorphous silica and largely crystalline hafnia", "design": {"dopant": "Ba", "codopant": "Sr", "share": 75}, "added_cations_1e14_per_cm2": {"Ba": 1.81, "Sr": 5.44}, "method": "Learned potentials made this structure. NEP89 quenched the two films, and PET-MAD relaxed them, and then, with every mass set to 25 u, melted the middle of the stack at 5000 K, held it at 3200 K for 4.5 ps, cooled it to 1400 K in 9 ps and then to 100 K, and relaxed it. r²SCAN at 500 eV (PAW, Γ point, dipole correction) then relaxed it for up to 12 steps, towards 0.12 eV/Å. Atoms tagged 0 stayed where the potentials put them, and those tagged 2 moved as one body. The undoped stacks' and crystalline oxides' values were calculated beforehand in the DFT code, with the same PAW files. A threshold shift is the vacuum step of a blank, which is the same stack with a layer of HfO₂, less this stack's.", "check_against_measurements": "This method missed its check: for six elements, differences between mean shifts were 0.32 V off, where 0.25 was allowed and predicting no change gives 0.44. That supports a large change's direction, and not its size. The other quantities are unchecked. No measured shift was compared for Ba. Measured with Sr alone, in other stacks: the most negative of five caps of unknown dose (Kirsch et al., Applied Physics Letters, 2008), whose shifts were 0.25 to 0.6 V in size (Sivasubramani et al., VLSI Symposium 2007).", "limits": "There is no silicon channel, gate metal or fixed charge, and the layer was put at the interface by hand. The potentials have no explicit long-range electrostatics. PET-MAD's energies favour large dipoles more than r²SCAN's do, so it probably exaggerates differences between layers. The slab's free faces can set its gap. The melt's height is fixed by an assumed volume for each oxide, which the added thickness mostly repeats.", "note": "This is one small glass. Its step scatters from glass to glass by 0.6 to 1.2 V, depending on the layer, so only the mean of many is a prediction. A state's shares are as the DFT code divides it among the atoms, and another division would give other shares.", "zero_of_the_shifts": "The blank only adds HfO₂ to HfO₂, which should shift nothing, yet its vacuum step lies 0.26 ± 0.05 V from that of the stack with no layer, for an unknown cause. So the zero of these shifts is unsure by about that much, and those from the blank were mostly more negative than the measured ones.", "threshold_shift_of_all_cells_V": {"mean": -1.08, "standard_error": 0.088, "cells": 127, "mean_from_the_stack_with_no_layer": -0.823}, "r2SCAN": {"vacuum_step_hafnia_less_silica_eV": 0.316, "slab_gap_eV": 3.015, "highest_filled_state_shares": {"Si": 0.0, "O": 0.93, "Hf": 0.03, "Sr": 0.02, "Ba": 0.02}, "lowest_empty_state_shares": {"Si": 0.27, "O": 0.67, "Hf": 0.0, "Sr": 0.03, "Ba": 0.02}, "threshold_shift_V": -1.564, "largest_force_left_eV_per_angstrom": 0.112, "dopants": {"Ba": {"effective_coordination_number": 4.54, "oxygen_bond_angstrom": 2.62, "share_of_its_oxygens_on_Si": 0.36, "share_of_its_oxygens_on_Hf": 0.64}, "Sr": {"effective_coordination_number": 4.64, "oxygen_bond_angstrom": 2.442, "share_of_its_oxygens_on_Si": 0.17, "share_of_its_oxygens_on_Hf": 0.87}}, "Si_O_Si_bridges": 46, "oxygens_on_one_Si": 4, "O_O_bonds": 0}, "structure_from_the_learned_potentials": {"cell_angstrom": [10.5, 10.5, 29.0], "elements": "Si O O O O O O Si O Si O O Si O Si Si O O O O O O O Si O Si Si Si O Si O O Si O Si O O O Si Si O O O O O O Si Si O O O O O O Si Si O O O O O Si Si O O O O Si O Si O Si Hf O O Hf O O Hf Hf Hf O O Hf O O Hf O O O O O O Hf Hf O O Hf O O O O O O O O Hf O O Hf O O Hf Hf O O Hf O O O O O O Hf O Hf O O O Hf O O O Hf Hf Hf Hf O O O O O Hf Hf O Sr O Sr Sr Sr Sr O Ba O O Sr Ba O O O", "tags": "1110101010101110100110010101011000111110100101100001110011010011010000012111122211122211212122121112111211122212212212112221211112122121212122221111111111111111", "positions_angstrom": [[6.798, 5.422, 13.008], [2.892, 9.741, 11.198], [1.375, 5.49, 13.522], [4.388, 4.452, 5.973], [2.063, 7.23, 11.644], [7.135, 4.186, 5.906], [1.538, 1.391, 11.494], [8.097, 5.47, 6.282], [6.602, 2.603, 12.05], [2.338, 1.19, 5.718], [6.215, 1.409, 9.716], [5.652, 2.505, 7.351], [5.611, 7.27, 9.543], [7.046, 6.514, 9.765], [9.226, 4.393, 11.315], [0.326, 8.301, 8.343], [8.193, 9.154, 11.498], [5.387, 7.601, 7.951], [7.51, 8.94, 6.884], [6.272, 9.532, 13.152], [4.811, 3.591, 10.305], [2.685, 3.723, 7.686], [7.8, 0.941, 7.475], [0.237, 1.85, 10.61], [9.202, 10.196, 5.329], [5.536, 2.263, 10.963], [0.176, 9.542, 5.66], [1.487, 5.7, 11.974], [9.549, 5.746, 5.581], [2.992, 0.872, 10.947], [0.061, 5.358, 11.176], [5.148, 8.707, 5.689], [6.307, 1.23, 8.122], [0.181, 9.492, 7.274], [1.754, 8.61, 10.883], [5.322, 5.213, 12.237], [9.55, 8.504, 9.338], [4.392, 6.278, 9.98], [7.396, 5.146, 8.995], [5.132, 10.328, 5.945], [8.278, 4.843, 12.542], [1.743, 5.409, 5.745], [5.978, 4.854, 8.187], [9.855, 2.878, 11.525], [0.517, 6.892, 7.552], [3.2, 1.491, 9.456], [4.327, 4.987, 10.953], [0.481, 6.482, 5.978], [0.49, 7.967, 5.193], [2.345, 2.781, 5.26], [3.814, 0.568, 5.4], [5.767, 8.413, 10.703], [1.64, 8.475, 9.284], [9.727, 0.566, 10.376], [2.765, 4.144, 6.115], [6.256, 7.944, 6.62], [8.2, 4.224, 10.058], [6.987, 7.044, 12.784], [8.501, 5.274, 7.857], [4.309, 1.389, 11.705], [6.557, 0.323, 5.283], [7.849, 10.387, 6.213], [6.741, 8.497, 12.049], [0.342, 9.094, 11.546], [1.267, 0.123, 5.088], [0.849, 2.546, 9.275], [5.297, 0.058, 7.571], [2.272, 2.344, 8.431], [1.971, 1.234, 7.301], [5.749, 4.013, 6.797], [7.004, 6.656, 6.002], [9.521, 9.45, 10.655], [9.982, 2.235, 23.477], [4.29, 8.687, 18.685], [2.101, 2.503, 18.113], [3.301, 4.41, 17.517], [4.694, 0.635, 19.64], [3.584, 3.984, 23.903], [2.141, 7.482, 22.382], [4.732, 5.732, 23.47], [5.846, 2.192, 19.81], [8.967, 0.207, 16.325], [4.226, 6.089, 18.606], [9.98, 5.734, 23.485], [5.982, 5.733, 21.885], [6.024, 0.482, 23.851], [0.941, 2.396, 19.68], [4.709, 3.716, 19.282], [8.832, 7.485, 23.912], [7.104, 5.337, 18.168], [8.835, 0.491, 23.912], [9.783, 9.634, 18.558], [8.833, 3.983, 23.907], [4.73, 9.229, 23.475], [8.34, 0.47, 18.186], [0.731, 9.227, 21.9], [7.214, 3.871, 20.275], [0.992, 5.86, 19.745], [1.957, 4.052, 20.313], [0.775, 3.986, 23.85], [6.687, 7.449, 20.136], [10.13, 7.335, 19.73], [10.11, 4.463, 19.211], [3.259, 9.231, 22.088], [9.391, 7.789, 16.15], [2.102, 7.527, 20.326], [3.26, 7.575, 17.24], [8.511, 2.235, 22.088], [0.775, 0.484, 23.85], [7.397, 7.484, 22.378], [6.691, 1.599, 15.122], [3.583, 7.482, 23.902], [9.982, 9.233, 23.487], [5.766, 5.548, 19.654], [8.51, 9.236, 22.101], [3.256, 5.732, 22.086], [6.644, 3.3, 15.953], [0.738, 2.233, 21.894], [6.998, 2.226, 18.039], [7.289, 0.507, 20.211], [0.73, 5.737, 21.898], [3.262, 2.231, 22.093], [6.024, 3.989, 23.85], [8.414, 3.795, 18.521], [3.584, 0.48, 23.906], [5.762, 9.333, 19.708], [9.661, 1.992, 18.731], [1.594, 0.502, 20.171], [2.066, 4.013, 15.941], [7.398, 0.485, 22.384], [1.71, 9.035, 17.991], [8.509, 5.735, 22.097], [6.023, 7.479, 23.846], [0.201, 9.21, 16.518], [7.395, 3.985, 22.378], [0.804, 9.032, 19.786], [4.73, 2.232, 23.482], [4.157, 9.037, 16.042], [5.984, 2.239, 21.9], [8.62, 3.773, 16.503], [0.774, 7.484, 23.86], [5.984, 9.228, 21.893], [2.146, 3.982, 22.377], [2.147, 0.481, 22.379], [2.782, 4.785, 11.448], [2.725, 9.137, 14.189], [1.753, 5.935, 17.913], [6.486, 9.553, 15.593], [8.316, 7.446, 18.254], [0.398, 5.864, 15.711], [3.32, 0.365, 17.708], [4.743, 3.41, 16.45], [8.061, 1.074, 13.12], [1.626, 7.852, 15.774], [6.912, 9.509, 18.026], [3.697, 4.573, 14.334], [0.345, 2.287, 16.027], [3.829, 6.011, 16.14], [6.51, 4.763, 14.446], [1.21, 0.036, 15.382]]}, "structure_after_r2SCAN": {"cell_angstrom": [10.5, 10.5, 29.0], "elements": "Si O O O O O O Si O Si O O Si O Si Si O O O O O O O Si O Si Si Si O Si O O Si O Si O O O Si Si O O O O O O Si Si O O O O O O Si Si O O O O O Si Si O O O O Si O Si O Si Hf O O Hf O O Hf Hf Hf O O Hf O O Hf O O O O O O Hf Hf O O Hf O O O O O O O O Hf O O Hf O O Hf Hf O O Hf O O O O O O Hf O Hf O O O Hf O O O Hf Hf Hf Hf O O O O O Hf Hf O Sr O Sr Sr Sr Sr O Ba O O Sr Ba O O O", "tags": "1110101010101110100110010101011000111110100101100001110011010011010000012111122211122211212122121112111211122212212212112221211112122121212122221111111111111111", "positions_angstrom": [[6.856, 5.604, 12.959], [2.914, 9.777, 11.16], [1.277, 5.612, 13.466], [4.388, 4.452, 5.973], [2.089, 7.226, 11.531], [7.135, 4.186, 5.906], [1.604, 1.45, 11.501], [8.097, 5.47, 6.282], [6.733, 2.558, 12.037], [2.338, 1.19, 5.718], [6.228, 1.41, 9.705], [5.652, 2.505, 7.351], [5.631, 7.3, 9.556], [7.061, 6.526, 9.747], [9.246, 4.42, 11.293], [0.326, 8.301, 8.343], [8.213, 9.316, 11.479], [5.387, 7.601, 7.951], [7.51, 8.94, 6.884], [6.283, 9.686, 13.133], [4.878, 3.601, 10.361], [2.685, 3.723, 7.686], [7.8, 0.941, 7.475], [0.283, 1.894, 10.63], [9.202, 10.196, 5.329], [5.618, 2.26, 10.997], [0.176, 9.542, 5.66], [1.489, 5.73, 11.92], [9.549, 5.746, 5.581], [3.045, 0.905, 10.927], [0.095, 5.352, 11.079], [5.148, 8.707, 5.689], [6.307, 1.23, 8.122], [0.181, 9.492, 7.274], [1.782, 8.636, 10.857], [5.398, 5.318, 12.197], [9.564, 8.525, 9.349], [4.421, 6.292, 9.976], [7.396, 5.145, 9.001], [5.132, 10.328, 5.945], [8.307, 4.943, 12.5], [1.743, 5.409, 5.745], [5.978, 4.854, 8.187], [9.886, 2.91, 11.544], [0.517, 6.892, 7.552], [3.233, 1.517, 9.435], [4.37, 5.008, 10.969], [0.481, 6.482, 5.978], [0.49, 7.967, 5.193], [2.345, 2.781, 5.26], [3.814, 0.568, 5.4], [5.804, 8.489, 10.665], [1.649, 8.527, 9.252], [9.82, 0.604, 10.332], [2.765, 4.144, 6.115], [6.256, 7.944, 6.62], [8.212, 4.219, 10.045], [7.064, 7.2, 12.692], [8.501, 5.274, 7.857], [4.362, 1.391, 11.696], [6.557, 0.323, 5.283], [7.849, 10.387, 6.213], [6.766, 8.664, 12.024], [0.374, 9.119, 11.533], [1.267, 0.123, 5.088], [0.874, 2.581, 9.28], [5.297, 0.058, 7.571], [2.272, 2.344, 8.431], [1.971, 1.234, 7.301], [5.749, 4.013, 6.797], [7.004, 6.656, 6.002], [9.558, 9.511, 10.649], [9.922, 2.909, 23.438], [4.254, 9.355, 18.646], [2.046, 3.165, 18.091], [3.282, 5.063, 17.544], [4.66, 1.292, 19.644], [3.524, 4.658, 23.864], [2.081, 8.157, 22.342], [4.672, 6.406, 23.43], [5.805, 2.849, 19.793], [8.922, 0.861, 16.265], [4.201, 6.753, 18.588], [9.92, 6.408, 23.446], [5.922, 6.407, 21.846], [5.964, 1.156, 23.812], [0.876, 3.066, 19.646], [4.671, 4.37, 19.247], [8.772, 8.16, 23.873], [7.082, 6.02, 18.149], [8.775, 1.165, 23.872], [9.729, 10.289, 18.5], [8.773, 4.657, 23.868], [4.67, 9.904, 23.436], [8.29, 1.113, 18.139], [0.671, 9.902, 21.861], [7.18, 4.524, 20.223], [0.936, 6.533, 19.71], [1.892, 4.73, 20.262], [0.715, 4.66, 23.811], [6.644, 8.115, 20.096], [10.082, 8.01, 19.71], [10.077, 5.154, 19.053], [3.199, 9.905, 22.048], [9.331, 8.439, 16.087], [2.051, 8.208, 20.266], [3.196, 8.229, 17.24], [8.451, 2.91, 22.049], [0.715, 1.158, 23.811], [7.337, 8.159, 22.339], [6.529, 1.966, 15.135], [3.523, 8.156, 23.863], [9.922, 9.908, 23.448], [5.745, 6.211, 19.628], [8.45, 9.911, 22.062], [3.196, 6.407, 22.047], [6.569, 3.678, 15.962], [0.678, 2.908, 21.855], [6.925, 2.85, 17.996], [7.25, 1.172, 20.154], [0.67, 6.411, 21.859], [3.202, 2.906, 22.054], [5.964, 4.663, 23.811], [8.363, 4.455, 18.455], [3.524, 1.155, 23.867], [5.727, 9.991, 19.682], [9.59, 2.647, 18.718], [1.545, 1.174, 20.109], [2.066, 4.689, 15.973], [7.338, 1.16, 22.344], [1.642, 9.714, 17.912], [8.449, 6.41, 22.058], [5.963, 8.153, 23.807], [0.124, 9.868, 16.44], [7.335, 4.66, 22.339], [0.757, 9.705, 19.742], [4.67, 2.907, 23.443], [4.017, 9.758, 16.029], [5.924, 2.913, 21.86], [8.524, 4.3, 16.448], [0.714, 8.159, 23.82], [5.925, 9.903, 21.854], [2.086, 4.656, 22.338], [2.087, 1.156, 22.34], [2.827, 4.817, 11.485], [2.657, 9.871, 14.16], [1.736, 6.64, 17.874], [6.305, 9.97, 15.618], [8.294, 8.099, 18.231], [0.406, 6.514, 15.626], [3.277, 1.033, 17.75], [4.687, 4.01, 16.444], [8.194, 1.2, 13.4], [1.563, 8.522, 15.671], [6.869, 10.144, 17.991], [3.714, 5.167, 14.385], [0.32, 2.985, 15.972], [3.825, 6.706, 16.108], [6.522, 5.093, 14.43], [1.002, 0.688, 15.181]]}, "run_times": ["melt and quench of 2 cells with the learned potential PET-MAD, 64 runs (160 atoms): 2,636 to 7,212 s each on 4 vCPUs (AMD EPYC, Intel Xeon).", "r²SCAN relaxation, 127 runs (160 atoms): 93 to 1,221 s each on 16 vCPUs (AMD EPYC, Intel Xeon).", "HSE06 single point, 4 runs (160 atoms): 686 to 1,504 s each on 16 vCPUs (AMD EPYC, Intel Xeon)."]}